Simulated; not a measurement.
{"formula": "Ru5Al4Si", "space_group": "P4/mmm", "property": "plasma frequency and Fermi velocity", "method": {"name": "r²SCAN", "program": "The DFT code and BoltzTraP2 26.3.1", "known_error": "In our tests on 28 metals, its plasma frequencies missed the measured ones by 13% in the median and were mostly too high, most of all in the magnets Fe and FeSn, at 1.7 and 2.6 times the measured."}, "notes": ["BoltzTraP2 interpolated the bands from 952 irreducible k-points. The sums over the Fermi surface are at 300 K, without spin–orbit coupling. The plasma frequency is Drude's, unscreened. All electrons are taken to have one mean free path λ, which isn't calculated. Correlations that make electrons heavier are left out."], "values": {"plasma_frequency_eV": 6.91, "rms_fermi_velocity_1e5_m_per_s": 6.0, "resistivity_times_mean_free_path_1e-16_ohm_m2": 7.19, "lowest_plasma_frequency_eV": 6.04, "highest_plasma_frequency_eV": 7.31, "resistivity_times_mean_free_path_along_best_axis_1e-16_ohm_m2": 6.48, "resistivity_times_mean_free_path_along_worst_axis_1e-16_ohm_m2": 9.2}, "structure": {"cell": {"a": 2.96, "c": 14.882}, "sites": [["Ru", "1a", 0, 0, 0], ["Ru", "2g", 0, 0, 0.202], ["Ru", "2g", 0, 0, 0.4065], ["Al", "2h", 0.5, 0.5, 0.1004], ["Al", "2h", 0.5, 0.5, 0.3006], ["Si", "1d", 0.5, 0.5, 0.5]], "relaxed_in": "r²SCAN", "starting_structure": "a calculated one from the Alexandria database"}, "ground_state": {"method": "r²SCAN", "program": "dft", "energy_above_hull_meV_per_atom": 13, "magnetic_order": "none"}, "notes_on_the_results": {"notes": ["The plasma frequency is 7.31 eV in the ab plane and 6.04 along c, with a root mean square of 6.91. On their own k-mesh, these sums have 0.66 states per eV and atom at the Fermi level.", "The resistivity times λ is 6.48 × 10⁻¹⁶ Ω m² in the ab plane and 9.20 along c, with a harmonic mean of 7.19."]}, "run_times": {"this_property": ["r²SCAN single point with band energies (10 atoms, 507 k-points, bands at 77 k-points): 17 s on 4 vCPUs (AMD EPYC).", "r²SCAN single point with band energies, 6 runs (10 atoms, 507 k-points): from 9 s (bands at 390 k-points) to 17 s (bands at 952 k-points) on 16 vCPUs (AMD EPYC), summing to 68 s.", "BoltzTraP2, band interpolation and Boltzmann transport, 4 runs (10 atoms): from 14 s (11 bands, 77 irreducible k-points) to 22 s (11 bands, 952 irreducible k-points) on 4 vCPUs (AMD EPYC), summing to 70 s.", "Together these used 24 vCPU-minutes."]}}